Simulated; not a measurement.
{"formula": "CsMgVCl6", "space_group": "C2", "property": "electric field gradients and quadrupole couplings", "method": {"name": "r²SCAN+U+rVV10 (U = 1 eV on V)", "program": "dft", "known_error": "In our tests on 74 crystals, none a known magnet or with a U, 83 quadrupole couplings lay typically 10% from the measured ones, but small ones can be far off, and in four salts with nearly degenerate d orbitals Fe's Mössbauer splittings were mostly 1.6 to 3 times too large."}, "notes": ["The gradients are for atoms at rest. Vzz is the tensor's principal value of largest size. A coupling is the size of eQVzz/h, for the isotope's tabulated quadrupole moment Q (Stone, IAEA, INDC(NDS)-0833, 2021). A site's number counts its element's sites in the structure's order.", "The gradients are those of the magnetic state, whose order, uneven filling of the orbitals or slight distortion can give a site a gradient or an asymmetry that the structure's symmetry forbids. Where it makes a site's atoms differ, the largest is given. An NQR line leaves out the hyperfine field of that order, which would split it.", "The remaining notes are on the crystal's structure and ground state.", "The crystal's structure is within 0.1 Å of space group P312.", "In our tests on five chlorides and bromides, the gap in r²SCAN with a U was up to 1.5 eV too narrow.", "r²SCAN+U+rVV10 can choose the wrong magnetic order, or give one to a crystal that really has none.", "With a U, an order of the d orbitals can distort a crystal far more than it really does."], "caution": "Some of these results are doubtful; see the notes after them.", "values": {"sites": {"Cs": {"Vzz_1e21_V_per_m2": -8.16, "asymmetry": 0.03, "isotope": "133Cs", "quadrupole_coupling_size_MHz": 0.676, "highest_NQR_line_MHz": 0.145}, "Mg": {"Vzz_1e21_V_per_m2": 0.174, "asymmetry": 0.64, "isotope": "25Mg", "quadrupole_coupling_size_MHz": 0.836, "highest_NQR_line_MHz": 0.235}, "V": {"Vzz_1e21_V_per_m2": 7.02, "asymmetry": 0.64, "isotope": "51V", "quadrupole_coupling_size_MHz": 8.83, "highest_NQR_line_MHz": 1.81}, "Cl1": {"Vzz_1e21_V_per_m2": 8.07, "asymmetry": 0.86, "Vzz_axis": "towards a neighbouring V", "isotope": "35Cl", "quadrupole_coupling_size_MHz": 15.9, "highest_NQR_line_MHz": 8.91}, "Cl2": {"Vzz_1e21_V_per_m2": 7.46, "asymmetry": 0.72, "Vzz_axis": "towards a neighbouring V", "isotope": "35Cl", "quadrupole_coupling_size_MHz": 14.7, "highest_NQR_line_MHz": 7.98}, "Cl3": {"Vzz_1e21_V_per_m2": 7.73, "asymmetry": 0.85, "Vzz_axis": "towards a neighbouring V", "isotope": "35Cl", "quadrupole_coupling_size_MHz": 15.3, "highest_NQR_line_MHz": 8.51}}}, "structure": {"cell": {"a": 6.331, "b": 10.96, "c": 7.772, "beta": 90.28}, "sites": [["Cs", "2a", 0, 0, 0], ["Mg", "2b", 0, 0.333, 0.5], ["V", "2b", 0, 0.6673, 0.5], ["Cl", "4c", 0.1264, 0.505, 0.681], ["Cl", "4c", 0.1754, 0.8121, 0.6788], ["Cl", "4c", 0.1909, 0.1799, 0.6778]], "relaxed_in": "r²SCAN+U+rVV10 (U = 1 eV on V)", "starting_structure": "a calculated one from the Alexandria database"}, "ground_state": {"method": "r²SCAN+U+rVV10", "program": "dft", "energy_above_hull_meV_per_atom": 35, "magnetic_order": "ferromagnetic", "kind_of_order_is_decided_in_this_method": false}, "notes_on_the_results": {"notes": ["By Löwdin's projections, Cl1's p orbital along the axis of Vzz holds 1.76 electrons, and the two across it 1.91 each on average; Cl2's p orbital along the axis of Vzz holds 1.76 electrons, and the two across it 1.90 each on average; Cl3's p orbital along the axis of Vzz holds 1.76 electrons, and the two across it 1.91 each on average. These counts move charge from anions to cations, so they compare only between sites with like neighbours, and to about 0.03 electron. In our tests an imbalance of under 0.2 electron followed the gradient poorly.", "Where the asymmetry is near 1, Vzz's sign and axis say little.", "The remaining notes are on the crystal's structure and ground state.", "The crystal's relaxation began in space group P312 with 9 atoms in the primitive cell, and didn't keep that symmetry.", "The magnetic order is undecided, since the lowest states are too close to rank with confidence.", "The gap depends on the order: in r²SCAN+U+rVV10 and on the same k-points, another state, with opposed spins and no net moment, has a gap that is 0.08 eV wider.", "The electrons with a U may settle in several states, and this is the lowest that a search found in this cell."]}, "run_times": {"this_property": ["r²SCAN+U+rVV10 single point with electric field gradients (9 atoms, 144 k-points, spin-polarised): 49 s on 16 vCPUs (Intel Xeon).", "r²SCAN+U+rVV10 single point (9 atoms, 144 k-points, spin-polarised): 32 s on 16 vCPUs (AMD EPYC).", "Together these used 22 vCPU-minutes."]}}